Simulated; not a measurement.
{"material": "amorphous SiO₂/largely crystalline HfO₂ with an oxide layer of 75% Ge and 25% Dy", "family": "dipole layers between amorphous silica and largely crystalline hafnia", "design": {"dopant": "Dy", "codopant": "Ge", "share": 75}, "added_cations_1e14_per_cm2": {"Dy": 1.81, "Ge": 5.44}, "method": "Learned potentials made this structure. NEP89 quenched the two films, and PET-MAD relaxed them, and then, with every mass set to 25 u, melted the middle of the stack at 5000 K, held it at 3200 K for 4.5 ps, cooled it to 1400 K in 9 ps and then to 100 K, and relaxed it. r²SCAN in our DFT code at 500 eV (PAW, Γ point, dipole correction) then relaxed it for up to 12 steps, towards 0.12 eV/Å. Atoms tagged 0 stayed where the potentials put them, and those tagged 2 moved as one body. The undoped stacks' and crystalline oxides' values were calculated beforehand in our DFT code, with the same PAW files. A threshold shift is the vacuum step of a blank, which is the same stack with a layer of HfO₂, less this stack's. The learned potential is poor for open 4f shells, so it melted Y in place of Dy, and only the DFT relaxation tells the two apart. There Dy is trivalent, with its 4f electrons held in the core, so their levels are left out of the gap.", "check_against_measurements": "This method missed its check: for six elements, differences between mean shifts were 0.32 V off, where 0.25 was allowed and predicting no change gives 0.44. That supports a large change's direction, and not its size. The other quantities are unchecked. Measured with Dy alone, in other stacks: about −0.25 V from a 1 nm cap, of which an unknown share reached the interface (Van Elshocht et al., Journal of Vacuum Science and Technology B 27, 209, 2009). No measured shift was compared for Ge.", "limits": "There is no silicon channel, gate metal or fixed charge, and the layer was put at the interface by hand. The potentials have no explicit long-range electrostatics. PET-MAD's energies favour large dipoles more than r²SCAN's do, so it probably exaggerates differences between layers. The slab's free faces can set its gap. The melt's height is fixed by an assumed volume for each oxide, which the added thickness mostly repeats.", "note": "This is one small glass. Its step scatters from glass to glass by 0.6 to 1.2 V, depending on the layer, so only the mean of many is a prediction. A state's shares are as our DFT code divides it among the atoms, and another division would give other shares.", "caution": "Some of these results are doubtful; see the notes after them.", "zero_of_the_shifts": "The blank only adds HfO₂ to HfO₂, which should shift nothing, yet its vacuum step lies 0.26 ± 0.05 V from that of the stack with no layer, for an unknown cause. So the zero of these shifts is unsure by about that much, and those from the blank were mostly more negative than the measured ones. This layer's mean shift is negative from the blank and positive from the stack with no layer, so the calculation doesn't show which way it moves a threshold.", "threshold_shift_of_all_cells_V": {"mean": -0.14, "standard_error": 0.072, "cells": 127, "mean_from_the_stack_with_no_layer": 0.128}, "r2SCAN": {"vacuum_step_hafnia_less_silica_eV": 0.249, "slab_gap_eV": 4.223, "highest_filled_state_shares": {"Si": 0.0, "O": 0.93, "Hf": 0.07, "Dy": 0.0, "Ge": 0.0}, "lowest_empty_state_shares": {"Si": 0.04, "O": 0.59, "Hf": 0.16, "Dy": 0.02, "Ge": 0.18}, "threshold_shift_V": -0.645, "largest_force_left_eV_per_angstrom": 0.097, "dopants": {"Dy": {"effective_coordination_number": 6.45, "oxygen_bond_angstrom": 2.324, "share_of_its_oxygens_on_Si": 0.46, "share_of_its_oxygens_on_Hf": 0.38}, "Ge": {"effective_coordination_number": 3.92, "oxygen_bond_angstrom": 1.749, "share_of_its_oxygens_on_Si": 0.26, "share_of_its_oxygens_on_Hf": 0.61}}, "Si_O_Si_bridges": 40, "oxygens_on_one_Si": 15, "O_O_bonds": 0}, "structure_from_the_learned_potentials": {"cell_angstrom": [10.5, 10.5, 30.0], "elements": "Si O O Si Si Si Si O O Si Si O Si O O O O O O Si O O Si O O O O Si O Si O Si O O O O O O Si O O O Si O Si O Si Si O Si O Si Si O O Si O O O O O O O Si O Si O O O O O O O O O O Hf O O O O O O Hf Hf O Hf Hf Hf Hf O Hf O O Hf Hf Hf O O O O O O Hf Hf O O O O O O O Hf O O Hf O O O O O Hf O Hf O O O O O O O Hf O Hf O Hf Hf O O O Hf O Hf Hf Dy O O O Ge Dy O O O O O O O Ge O O Ge Ge Ge O O O Ge", "tags": "11100111110010101000110110011010100010101011100001110010100110110111010111121121121111111211121121112122112111212211122121112212122112112111221111111111111111111111111", "positions_angstrom": [[0.084, 0.183, 13.661], [4.354, 4.802, 10.343], [2.571, 8.301, 11.525], [3.596, 3.694, 6.558], [5.059, 10.08, 8.378], [8.836, 4.09, 11.888], [3.444, 4.833, 14.033], [10.239, 10.497, 12.094], [4.292, 1.86, 18.193], [2.059, 6.814, 11.991], [6.963, 6.134, 8.146], [6.933, 4.547, 8.436], [9.485, 9.765, 10.887], [4.485, 0.013, 5.168], [6.062, 5.474, 12.264], [4.47, 0.942, 7.682], [3.303, 0.788, 13.09], [0.477, 1.61, 7.825], [4.698, 9.013, 7.23], [1.615, 8.083, 7.017], [3.457, 6.009, 12.616], [10.144, 5.723, 9.293], [4.222, 6.594, 6.511], [10.374, 3.939, 11.311], [7.904, 3.698, 10.662], [10.227, 4.294, 7.167], [6.672, 10.283, 8.545], [4.01, 8.732, 10.851], [0.15, 1.701, 14.18], [5.058, 1.201, 6.165], [8.319, 3.255, 13.193], [3.952, 9.093, 5.766], [10.081, 0.029, 9.636], [4.401, 7.62, 5.23], [2.312, 8.982, 5.808], [0.42, 6.954, 6.945], [3.736, 4.996, 17.324], [8.428, 6.353, 7.443], [4.288, 3.324, 9.687], [5.656, 6.439, 7.253], [9.503, 8.091, 10.84], [4.059, 3.789, 8.106], [3.73, 2.209, 12.455], [3.449, 2.429, 10.801], [7.165, 3.232, 9.327], [4.502, 2.638, 5.714], [7.608, 0.792, 7.646], [0.862, 3.185, 7.642], [8.03, 2.126, 8.517], [7.838, 8.028, 10.731], [0.886, 6.954, 13.06], [0.649, 4.768, 10.138], [9.959, 5.845, 7.684], [2.048, 3.235, 6.542], [7.131, 7.898, 12.244], [10.395, 0.1, 8.079], [7.179, 7.116, 9.542], [1.39, 3.783, 9.069], [3.802, 5.15, 5.91], [4.741, 7.293, 10.731], [3.99, 9.578, 9.491], [8.996, 0.065, 7.217], [2.511, 5.547, 15.077], [4.784, 5.84, 11.451], [0.916, 9.347, 7.818], [7.82, 0.143, 14.853], [5.736, 2.587, 9.672], [4.954, 9.759, 11.664], [6.688, 1.162, 6.33], [1.695, 5.823, 10.787], [2.917, 7.122, 7.426], [8.796, 5.669, 12.376], [0.187, 5.41, 20.013], [1.266, 0.756, 20.697], [6.289, 7.195, 16.26], [6.787, 0.264, 24.832], [7.503, 5.71, 17.252], [9.575, 2.619, 19.779], [8.717, 6.04, 23.192], [6.814, 1.986, 20.184], [2.862, 8.202, 15.721], [9.981, 4.0, 22.451], [6.298, 3.81, 17.907], [3.196, 9.842, 14.667], [10.246, 7.027, 18.947], [8.698, 4.735, 18.508], [2.752, 1.606, 19.422], [5.204, 7.203, 20.196], [0.205, 2.334, 21.462], [5.315, 5.841, 23.702], [9.112, 7.386, 20.941], [5.643, 2.311, 21.921], [8.803, 7.294, 17.556], [3.628, 9.432, 23.66], [6.98, 10.327, 20.003], [10.362, 5.937, 21.94], [7.654, 7.619, 22.486], [6.099, 6.125, 18.705], [5.133, 8.361, 14.025], [0.807, 8.31, 20.258], [6.7, 4.842, 24.676], [1.671, 3.346, 20.08], [0.42, 7.541, 22.956], [5.547, 9.883, 23.642], [2.539, 8.881, 19.508], [6.473, 8.556, 21.003], [7.461, 2.707, 22.742], [6.074, 6.243, 21.845], [4.026, 2.454, 20.762], [3.622, 7.508, 18.583], [2.039, 2.504, 22.577], [4.973, 10.066, 16.328], [2.792, 0.575, 22.404], [6.113, 7.911, 23.812], [5.008, 4.779, 14.478], [9.476, 3.053, 15.036], [1.034, 8.021, 17.712], [6.433, 0.296, 22.025], [4.673, 4.127, 22.679], [2.295, 10.419, 18.257], [3.561, 6.572, 24.204], [2.985, 4.122, 21.574], [7.839, 1.719, 15.173], [7.896, 2.705, 18.605], [8.596, 9.298, 23.103], [9.94, 0.832, 22.547], [10.337, 0.104, 16.762], [8.952, 2.428, 24.781], [1.467, 2.317, 17.825], [1.888, 5.666, 22.169], [4.508, 1.318, 23.228], [0.255, 3.884, 18.502], [4.213, 5.091, 20.111], [8.23, 0.956, 23.663], [0.812, 5.568, 17.555], [10.209, 9.36, 21.751], [8.354, 4.083, 23.877], [6.932, 0.996, 17.852], [3.582, 10.381, 20.572], [6.124, 8.932, 18.605], [2.511, 7.699, 22.96], [1.506, 9.63, 22.708], [6.312, 3.144, 14.259], [2.53, 6.595, 16.872], [6.688, 6.49, 14.095], [2.617, 0.83, 15.775], [9.476, 2.917, 17.039], [6.79, 0.086, 13.609], [4.902, 4.736, 18.522], [9.987, 8.613, 16.07], [10.408, 4.692, 14.498], [9.226, 10.028, 14.338], [5.295, 2.172, 15.586], [2.982, 3.486, 13.257], [7.83, 9.718, 10.768], [8.971, 7.174, 14.612], [7.536, 4.683, 15.427], [1.381, 0.768, 16.973], [7.61, 9.541, 16.05], [8.833, 10.078, 20.249], [6.159, 8.83, 16.865], [6.059, 9.224, 12.847], [5.35, 1.23, 17.02], [3.508, 7.785, 21.202], [1.196, 9.649, 14.193], [5.318, 2.51, 12.716], [9.958, 6.122, 13.658]]}, "structure_after_r2SCAN": {"cell_angstrom": [10.5, 10.5, 30.0], "elements": "Si O O Si Si Si Si O O Si Si O Si O O O O O O Si O O Si O O O O Si O Si O Si O O O O O O Si O O O Si O Si O Si Si O Si O Si Si O O Si O O O O O O O Si O Si O O O O O O O O O O Hf O O O O O O Hf Hf O Hf Hf Hf Hf O Hf O O Hf Hf Hf O O O O O O Hf Hf O O O O O O O Hf O O Hf O O O O O Hf O Hf O O O O O O O Hf O Hf O Hf Hf O O O Hf O Hf Hf Dy O O O Ge Dy O O O O O O O Ge O O Ge Ge Ge O O O Ge", "tags": "11100111110010101000110110011010100010101011100001110010100110110111010111121121121111111211121121112122112111212211122121112212122112112111221111111111111111111111111", "positions_angstrom": [[0.225, 0.128, 13.64], [4.42, 4.805, 10.326], [2.659, 8.291, 11.554], [3.596, 3.694, 6.558], [5.059, 10.08, 8.378], [8.899, 4.095, 11.886], [3.554, 4.816, 14.031], [10.356, 10.422, 12.076], [4.428, 1.8, 18.178], [2.142, 6.796, 11.986], [6.963, 6.134, 8.146], [6.933, 4.547, 8.436], [9.562, 9.735, 10.876], [4.485, 0.013, 5.168], [6.146, 5.478, 12.233], [4.47, 0.942, 7.682], [3.452, 0.762, 13.077], [0.477, 1.61, 7.825], [4.698, 9.013, 7.23], [1.615, 8.083, 7.017], [3.533, 5.985, 12.598], [10.17, 5.736, 9.29], [4.222, 6.594, 6.511], [10.439, 3.976, 11.318], [7.976, 3.72, 10.641], [10.227, 4.294, 7.167], [6.672, 10.283, 8.545], [4.082, 8.725, 10.856], [0.282, 1.66, 14.127], [5.058, 1.201, 6.165], [8.422, 3.227, 13.173], [3.952, 9.093, 5.766], [10.116, 0.046, 9.636], [4.401, 7.62, 5.23], [2.312, 8.982, 5.808], [0.42, 6.954, 6.945], [3.893, 4.977, 17.276], [8.428, 6.353, 7.443], [4.322, 3.326, 9.689], [5.656, 6.439, 7.253], [9.573, 8.063, 10.783], [4.059, 3.789, 8.106], [3.844, 2.195, 12.459], [3.505, 2.436, 10.813], [7.192, 3.241, 9.336], [4.502, 2.638, 5.714], [7.608, 0.792, 7.646], [0.862, 3.185, 7.642], [8.03, 2.126, 8.517], [7.908, 8.009, 10.709], [0.962, 6.918, 13.044], [0.693, 4.797, 10.133], [9.959, 5.845, 7.684], [2.048, 3.235, 6.542], [7.229, 7.869, 12.221], [10.395, 0.1, 8.079], [7.206, 7.12, 9.529], [1.39, 3.783, 9.069], [3.802, 5.15, 5.91], [4.797, 7.284, 10.705], [4.005, 9.575, 9.498], [8.996, 0.065, 7.217], [2.611, 5.535, 15.059], [4.858, 5.839, 11.438], [0.916, 9.347, 7.818], [7.962, 0.104, 14.831], [5.768, 2.589, 9.674], [5.084, 9.732, 11.621], [6.688, 1.162, 6.33], [1.768, 5.84, 10.752], [2.917, 7.122, 7.426], [8.85, 5.664, 12.403], [0.309, 5.335, 20.007], [1.421, 0.684, 20.693], [6.415, 7.167, 16.241], [6.922, 0.168, 24.823], [7.622, 5.674, 17.241], [9.706, 2.565, 19.768], [8.852, 5.945, 23.182], [6.943, 1.913, 20.175], [2.995, 8.177, 15.723], [10.116, 3.904, 22.441], [6.428, 3.763, 17.898], [3.338, 9.797, 14.658], [10.358, 6.952, 18.952], [8.822, 4.691, 18.483], [2.887, 1.533, 19.408], [5.337, 7.124, 20.212], [0.332, 2.244, 21.454], [5.45, 5.745, 23.692], [9.242, 7.288, 20.935], [5.773, 2.223, 21.916], [8.913, 7.256, 17.563], [3.763, 9.336, 23.65], [7.12, 10.251, 20.0], [10.499, 5.836, 21.939], [7.789, 7.523, 22.476], [6.216, 6.079, 18.693], [5.252, 8.329, 13.994], [0.928, 8.229, 20.242], [6.834, 4.746, 24.666], [1.797, 3.269, 20.08], [0.554, 7.446, 22.946], [5.682, 9.787, 23.632], [2.665, 8.814, 19.506], [6.615, 8.466, 20.989], [7.596, 2.611, 22.733], [6.206, 6.144, 21.828], [4.138, 2.33, 20.782], [3.747, 7.451, 18.57], [2.174, 2.408, 22.567], [5.13, 10.045, 16.285], [2.926, 0.48, 22.395], [6.248, 7.815, 23.802], [5.124, 4.777, 14.449], [9.616, 2.993, 15.02], [1.128, 7.958, 17.689], [6.568, 0.2, 22.015], [4.808, 4.032, 22.669], [2.413, 10.347, 18.247], [3.696, 6.476, 24.194], [3.109, 4.019, 21.581], [7.976, 1.683, 15.136], [8.03, 2.659, 18.598], [8.731, 9.202, 23.094], [10.075, 0.736, 22.538], [10.476, 0.083, 16.725], [9.087, 2.332, 24.772], [1.613, 2.263, 17.814], [2.023, 5.571, 22.16], [4.643, 1.222, 23.219], [0.398, 3.824, 18.5], [4.335, 4.973, 20.086], [8.364, 0.86, 23.653], [0.959, 5.505, 17.561], [10.344, 9.259, 21.756], [8.489, 3.987, 23.867], [7.087, 0.97, 17.81], [3.726, 10.277, 20.546], [6.272, 8.903, 18.579], [2.646, 7.603, 22.95], [1.641, 9.535, 22.698], [6.432, 3.135, 14.253], [2.656, 6.566, 16.871], [6.801, 6.471, 14.08], [2.762, 0.782, 15.762], [9.616, 2.88, 17.017], [6.936, 0.04, 13.582], [5.026, 4.683, 18.495], [10.079, 8.582, 16.105], [10.507, 4.656, 14.482], [9.368, 9.989, 14.328], [5.437, 2.16, 15.58], [3.098, 3.466, 13.264], [7.906, 9.7, 10.752], [9.073, 7.15, 14.623], [7.638, 4.661, 15.408], [1.528, 0.718, 16.958], [7.757, 9.5, 16.028], [8.965, 9.989, 20.237], [6.298, 8.802, 16.845], [6.172, 9.2, 12.824], [5.496, 1.196, 17.002], [3.632, 7.688, 21.191], [1.35, 9.611, 14.155], [5.431, 2.512, 12.701], [10.044, 6.093, 13.667]]}, "notes_on_the_results": {"known_limit": "Where our DFT code holds a lanthanide's 4f shell in the core, it uses pslibrary's PAW files with an added f projector. That projector was set by agreement with VASP, so a repeat in VASP isn't wholly independent. "}, "run_times": ["melt and quench of 2 cells with the learned potential PET-MAD, 64 runs (167 atoms): 2,056 to 4,812 s each on 4 vCPUs (AMD EPYC, Intel Xeon).", "r²SCAN relaxation in our DFT code, 127 runs (167 atoms): 103 to 2,742 s each on 16 vCPUs (AMD EPYC, Intel Xeon).", "HSE06 single point in our DFT code, 4 runs (167 atoms): 572 to 2,752 s each on 16 vCPUs (AMD EPYC, Intel Xeon)."]}